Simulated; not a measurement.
{"formula": "Sr5Ge2N6", "space_group": "C2/c", "property": "band gap", "method": {"name": "HSE06, without phonons or spin–orbit coupling, but for the values that name the coupling", "program": "dft", "known_error": "In our tests on 150 semiconductors to which it gave 1 to 4 eV, HSE06 missed the measured gap by 0.3 eV on average, and was up to about 1 eV too narrow in ionic ones."}, "notes": ["Coordinates of k are in the reciprocal axes of the conventional cell."], "structure": {"cell": {"a": 10.381, "b": 6.556, "c": 13.561, "beta": 100.17}, "sites": [["Sr", "4e", 0, 0.1215, 0.25], ["Sr", "8f", 0.0581, 0.2344, 0.9968], ["Sr", "8f", 0.1553, 0.4122, 0.7155], ["Ge", "8f", 0.223, 0.3746, 0.4239], ["N", "8f", 0.0564, 0.4613, 0.373], ["N", "8f", 0.1484, 0.0435, 0.6483], ["N", "8f", 0.2169, 0.0744, 0.4364]], "relaxed_in": "r²SCAN", "starting_structure": "a calculated one from the Materials Project"}, "values": {"band_gap_eV": 2.51, "gap_type": "indirect", "valence_top_at": "zone-boundary point k = (1, 0, 0)", "conduction_bottom_at": "Γ", "least_direct_gap_eV": 2.63, "least_direct_gap_at": "Γ", "band_gap_with_spin_orbit_eV": 2.51}, "ground_state": {"method": "r²SCAN", "program": "dft", "energy_above_hull_meV_per_atom": 0, "band_gap_eV": 1.86, "magnetic_order": "none"}, "notes_on_the_results": {"notes": ["Spin–orbit coupling doesn't change the gap in r²SCAN on this structure, and so is taken not to change HSE06's."]}, "run_times": {"this_property": ["HSE06 single point with band energies (26 atoms, 30 k-points, bands at 3 k-points): 51 s on 16 vCPUs (AMD EPYC).", "r²SCAN+SOC single point with band energies (26 atoms, 24 k-points, with a search for the band edges over many further k-points): 25 s on 16 vCPUs (AMD EPYC).", "Together these used 20 vCPU-minutes.", "Of these, the runs added for a study of the band edges with spin–orbit coupling (methods run: r²SCAN+SOC) used 6.7 vCPU-minutes.", "A calculation may also rest on runs that weren't added for it."]}}